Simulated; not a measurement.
{"material": "amorphous Zr₄₁Hf₃₇Ge₂₂ oxide", "nominal_atomic_percent": {"Ge": 7.33, "Hf": 12.33, "O": 66.67, "Zr": 13.67}, "how_its_cells_were_made": "The learned potential PET-MAD-S 1.6 cooled 6 melts of about 100 atoms (starting temperature 4000 to 4400 K) at 87 to 97 K/ps, with its pressure corrected to DFT's, to 45% of their starting temperature, and then to 300 K in a few ps. VASP, in r²SCAN+rVV10 without spin, then relaxed each glass's atoms and volume at 0 K. Springs kept the hot anions from pairing. So fast a quench leaves more disorder than a real glass has, and the composition may really crystallise or unmix.", "cell": "Number 3 of 6. One cell's values scatter about the glass's.", "atoms_in_the_cell": {"Ge": 7, "Hf": 13, "O": 68, "Zr": 14}, "structure": {"method": "A learned potential's quench, last relaxed in r²SCAN+rVV10 by our DFT code.", "cubic_cell_side_angstrom": 10.823, "positions_angstrom": {"Ge": [[4.41, 2.74, 8.23], [2.45, 7.43, 9.24], [0.57, 4.3, 4.72], [4.87, 10.74, 5.46], [3.87, 10.25, 8.55], [7.92, 8.61, 9.54], [10.62, 1.72, 6.49]], "Hf": [[1.36, 4.22, 8.28], [1.11, 9.93, 10.67], [10.58, 1.24, 2.6], [1.8, 6.99, 5.77], [7.83, 7.1, 3.46], [3.24, 1.67, 0.34], [5.43, 8.36, 0.39], [7.81, 10.7, 4.37], [0.22, 9.7, 4.8], [3.84, 5.11, 0.05], [5.88, 1.72, 2.48], [2.98, 9.77, 2.68], [7.01, 5.18, 1.01]], "O": [[5.14, 9.85, 9.68], [8.14, 4.84, 7.47], [7.5, 0.48, 2.29], [2.66, 7.24, 7.52], [10.03, 2.52, 1.1], [0.87, 7.84, 9.97], [1.07, 5.12, 6.38], [9.1, 9.86, 5.72], [10.53, 10.58, 9.12], [3.88, 7.27, 10.35], [0.15, 2.53, 8.0], [2.9, 10.49, 0.69], [10.62, 3.78, 3.15], [3.58, 6.63, 4.96], [5.75, 6.87, 7.06], [9.21, 8.28, 10.74], [3.9, 0.9, 2.61], [4.24, 9.8, 6.94], [2.81, 3.63, 1.0], [4.52, 3.23, 3.43], [0.43, 0.06, 6.48], [2.46, 9.36, 9.09], [7.17, 9.72, 0.17], [0.03, 5.82, 1.04], [6.37, 9.67, 5.62], [7.9, 10.04, 8.51], [1.42, 0.19, 3.8], [5.42, 1.42, 0.46], [0.12, 8.11, 6.4], [5.94, 1.63, 7.98], [8.39, 6.99, 5.35], [5.73, 5.12, 10.17], [9.63, 7.83, 2.57], [2.5, 5.96, 2.15], [9.79, 10.27, 3.34], [3.74, 1.27, 5.59], [0.4, 3.75, 10.1], [7.08, 3.54, 5.07], [1.62, 8.38, 4.14], [4.38, 8.6, 1.98], [10.64, 5.67, 8.36], [8.86, 1.65, 6.65], [10.26, 10.8, 0.92], [9.65, 4.35, 5.4], [0.45, 6.14, 4.31], [8.28, 5.46, 10.25], [6.08, 0.99, 4.45], [9.08, 1.73, 3.94], [8.37, 5.38, 2.59], [5.65, 4.04, 7.71], [7.05, 3.32, 2.08], [8.98, 7.65, 8.28], [4.02, 3.27, 9.89], [1.32, 8.87, 1.65], [1.39, 1.25, 10.42], [2.32, 4.15, 4.18], [8.25, 1.77, 9.74], [4.09, 9.51, 4.43], [7.44, 9.05, 3.26], [3.62, 1.11, 8.97], [1.56, 2.08, 2.24], [2.97, 3.37, 7.45], [2.3, 5.56, 9.54], [6.55, 7.56, 9.54], [6.88, 7.2, 1.38], [5.91, 6.57, 4.03], [5.04, 5.3, 1.69], [0.79, 2.49, 5.25]], "Zr": [[7.35, 3.04, 6.89], [5.26, 7.82, 5.46], [0.77, 7.11, 2.48], [4.01, 5.26, 3.42], [6.64, 0.67, 9.77], [8.72, 9.51, 1.63], [8.49, 3.64, 3.66], [2.83, 2.12, 4.03], [10.05, 6.4, 10.1], [9.76, 9.55, 7.58], [6.6, 5.77, 8.46], [0.81, 3.89, 1.29], [9.62, 6.06, 6.55], [10.28, 1.8, 9.98]]}}, "density": {"method": "The volume that VASP's r²SCAN+rVV10 gave after the learned potential's quench.", "known_error": "It was 4% from the measured density (root mean square) in 45 oxide glasses and dense films.", "g_per_cm3": 6.8}, "thermal_conductivity": {"method": "Calculated by the harmonic theory of Allen and Feldman, in r²SCAN+rVV10 without spin, by our plane-wave PAW DFT code. That relaxed the cell's atoms again at its volume, to 0.003 eV/Å, and found its force constants by perturbation theory, at 500 eV and Γ. They were interpolated to 4×4×4 wavevectors, with the long-ranged forces of the Born charges. A mode's diffusivity sums its couplings to the others by the heat flux, and we gave that sum's delta function a Gaussian's standard deviation of 1.1 meV, which is four spacings of the lower half of the modes. The modes have Bose–Einstein statistics, and the structure is frozen at every temperature. Anharmonicity, the long free paths of sound waves, any electrons' heat and a film's interfaces are left out.", "known_error": "It usually reads low, and it failed its check on films. For about 55 bulk oxide glasses at room temperature, it gave a median 0.8 of the measured value, and 0.65 to 1.1 for eight in ten. About a quarter of those were measured as diffusivities, which we multiplied by our own heat capacities. For 19 oxide and nitride films the median was 0.8 too, but that range was 0.5 to 1.6, and it predicted the changes between one laboratory's films no better than assuming none. In–Zn and In–Ga–Zn oxides read 0.45 to 0.75, and no oxide of Hf or Zr could be checked. Other temperatures are nearly unchecked, and the cold values can be much lower still, as Si₃N₄'s was at 100 K.", "at_300_k_w_per_m_k": 0.875, "along_x_y_and_z_at_300_k_w_per_m_k": [0.858, 0.893, 0.875], "by_temperature_w_per_m_k": {"100 K": 0.422, "150 K": 0.591, "200 K": 0.717, "250 K": 0.809, "300 K": 0.875, "400 K": 0.96, "500 K": 1.01, "600 K": 1.04}}, "dielectric_response": {"method": "Perturbation theory in r²SCAN+rVV10 by our DFT code, on a shifted 2×2×2 mesh, with the ions' part from the harmonic modes at Γ. One soft mode can dominate that part in a cell.", "known_error": "These weren't themselves checked against measurements. In 356 oxide cells both constants were a median 2% above those of a method in VASP, whose static constant erred by about 25% against measured oxides. That one was 1.6 to 1.8 times too high for five of nine films with much La or Zr, and only 0.4 to 0.6 of the four highest measured constants, those of Nb₂O₅, SrTa₂O₆, LaLuO₃ and a bismuth borate.", "electronic_dielectric_constant": 4.28, "static_dielectric_constant": 19.3, "mean_born_charges_e": {"Ge": 3.85, "Hf": 4.99, "O": -2.42, "Zr": 5.18}}, "run_times": ["r²SCAN+rVV10 relaxation, perturbation theory with a field and Allen–Feldman sums in our DFT code (102 atoms): 723 s on 16 vCPUs (AMD EPYC)."]}